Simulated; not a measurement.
{"formula": "InGa3N4", "space_group": "Cm", "property": "Seebeck coefficient against doping and temperature", "of": {"carriers": "holes"}, "method": {"name": "Boltzmann equation at a constant relaxation time, on r²SCAN's bands with spin–orbit coupling", "program": "The DFT code and BoltzTraP2 26.3.1"}, "notes": ["BoltzTraP2 interpolated the bands from 296 k-points that symmetry leaves distinct, and misses further points near the edges by about 1 meV.", "Each mass is that of one parabolic band with as many holes and the same conductivity or Seebeck coefficient.", "The values without an axis are for grains of all orientations side by side. In so low a symmetry the axes are the conductivity's principal ones, which are found anew at each doping and temperature.", "While one sign of carrier conducts, the coefficient depends on how the relaxation time changes with energy, and not on its length. The second set of values has scattering in proportion to the density of states, which in doped crystals missed measurements by more, nearly always falling short, and sometimes had the wrong sign.", "Doping only moves the Fermi level in the static crystal's bands, which is crude at 10²¹ per cm³. Phonon drag and polarons are left out, and whether the crystal can be so doped or so heated isn't calculated.", "The remaining notes are on the crystal's structure and ground state.", "The gap in r²SCAN is typically 20 to 30% too narrow, by our tests."], "caution": "Some of these results are doubtful; see the notes after them.", "structure": {"cell": {"a": 12.063, "b": 3.266, "c": 5.681, "beta": 117.8}, "sites": [["In", "2a", 0, 0, 0], ["Ga", "2a", 0.2459, 0, 0.5812], ["Ga", "2a", 0.4981, 0, 0.5038], ["Ga", "2a", 0.7542, 0, 0.0913], ["N", "2a", 0.1994, 0, 0.1997], ["N", "2a", 0.4265, 0, 0.7427], ["N", "2a", 0.6864, 0, 0.6925], ["N", "2a", 0.9374, 0, 0.2919]], "relaxed_in": "r²SCAN", "starting_structure": "an ordered model of a disordered alloy, made by putting other elements into a structure from the Materials Project or the Crystallography Open Database and relaxing it with the learned potential PET-OMat"}, "values": {"net_doping_per_cm3": [1e+18, 1e+19, 1e+20, 1e+21], "seebeck_coefficient_microvolt_per_K": {"300 K": [524, 329, 159, 83], "600 K": [667, 470, 284, 144], "900 K": [750, 553, 359, 188]}, "seebeck_coefficient_with_scattering_by_density_of_states_microvolt_per_K": {"300 K": [447, 252, 85, 35], "600 K": [563, 366, 180, 74], "900 K": [606, 446, 256, 115]}, "seebeck_coefficient_by_axis_microvolt_per_K": {"best conducting": {"300 K": [503, 308, 135, 74], "600 K": [637, 440, 256, 134], "900 K": [728, 531, 339, 181]}, "second": {"300 K": [577, 381, 203, 89], "600 K": [708, 510, 317, 151], "900 K": [771, 574, 377, 193]}, "third": {"300 K": [566, 370, 194, 93], "600 K": [704, 506, 315, 153], "900 K": [771, 575, 379, 196]}}, "conductivity_over_relaxation_time_1e18_per_ohm_m_s": {"300 K": [0.027, 0.26, 2.2, 16], "600 K": [0.02, 0.2, 1.9, 16], "900 K": [0.017, 0.17, 1.7, 16]}, "conductivity_over_relaxation_time_by_axis_1e18_per_ohm_m_s": {"best conducting": {"300 K": [0.056, 0.54, 4.2, 21], "600 K": [0.033, 0.33, 3.0, 22], "900 K": [0.026, 0.26, 2.5, 22]}, "second": {"300 K": [0.014, 0.14, 1.4, 16], "600 K": [0.015, 0.15, 1.5, 16], "900 K": [0.015, 0.15, 1.6, 16]}, "third": {"300 K": [0.01, 0.1, 1.0, 11], "600 K": [0.011, 0.11, 1.1, 11], "900 K": [0.011, 0.11, 1.1, 11]}}, "undoped_seebeck_coefficient_microvolt_per_K": {"900 K": -627}, "undoped_seebeck_coefficient_with_scattering_by_density_of_states_microvolt_per_K": {"900 K": -754}, "undoped_seebeck_coefficient_by_axis_microvolt_per_K": {"best conducting": {"900 K": -540}, "second": {"900 K": -701}, "third": {"900 K": -640}}, "undoped_conductivity_over_relaxation_time_1e18_per_ohm_m_s": {"900 K": 0.0013}, "undoped_conductivity_over_relaxation_time_by_axis_1e18_per_ohm_m_s": {"best conducting": {"900 K": 0.0013}, "second": {"900 K": 0.0013}, "third": {"900 K": 0.0012}}, "undoped_carriers_of_each_sign_per_cm3": {"900 K": 7000000000000000.0}, "fermi_level_below_the_valence_band_top_eV": {"300 K": [-0.1, -0.03, 0.04, 0.18], "600 K": [-0.26, -0.14, -0.02, 0.15], "900 K": [-0.46, -0.28, -0.1, 0.12]}, "conductivity_mass_in_electron_masses": {"300 K": [1.1, 1.1, 1.3, 1.8], "600 K": [1.4, 1.4, 1.5, 1.7], "900 K": [1.6, 1.6, 1.6, 1.8]}, "seebeck_mass_in_electron_masses": {"300 K": [1.3, 1.3, 1.4, 2.9], "600 K": [1.9, 1.9, 2.1, 2.9], "900 K": [2.4, 2.5, 2.5, 2.9]}, "highest_power_factor_over_relaxation_time_1e10_W_per_m_K2_s": {"300 K": 11, "600 K": 34, "900 K": 57}, "doping_at_that_power_factor_per_cm3": {"300 K": 1e+21, "600 K": 1e+21, "900 K": 1e+21}, "seebeck_coefficient_at_that_power_factor_microvolt_per_K": {"300 K": 83, "600 K": 144, "900 K": 188}, "with_a_coefficient_of_at_least_100_microvolt_per_K": {"highest_power_factor_over_relaxation_time_1e10_W_per_m_K2_s": {"300 K": 8.0}, "doping_at_that_power_factor_per_cm3": {"300 K": 5e+20}, "seebeck_coefficient_at_that_power_factor_microvolt_per_K": {"300 K": 100}}, "gap_of_these_bands_eV": 1.39}, "ground_state": {"method": "r²SCAN", "program": "dft", "energy_above_hull_meV_per_atom": 55, "magnetic_order": "none"}, "notes_on_the_results": {"notes": ["The bands have a gap of 1.39 eV, against a gap of 1.39 eV without spin–orbit coupling.", "Within 0.3 eV of their top, the valence bands have maxima at Γ (one valley) and at Γ (one valley, 0.11 eV lower).", "At 900 K and light doping, the undoped crystal's own electrons and holes shrink the second set's values, which then hang on the gap.", "The undoped values hang on the gap, and the coefficient above all on the assumption that electrons and holes have the same relaxation time. At 900 K they hold only for a perfect crystal, since a real one's defects can outnumber so few carriers. At 900 K the coefficient can be tens of μV/K off, since the sums count no state over 18 kT from the Fermi level. At 300 and 600 K the gap is too wide for the sums to give them.", "The highest power factor is sought among the dopings of 10¹⁷ to 10²¹ per cm³ that give the coefficient the carriers' own sign, and leave the Fermi level within 0.5 eV of the gap. At 300, 600 and 900 K it is still rising at one of those limits. At 300 K its coefficient is under 100 μV/K in size, so the carriers' own conduction of heat would leave a poor thermoelectric."], "on_the_method": {"known_error": "In our only tests with gaps over 1 eV in r²SCAN, on three oxides and TiCoSb, whose gaps reach 2.2 eV, it fell short of all 14 measured coefficients, typically by a third."}}, "run_times": {"this_property": ["r²SCAN+SOC single point with band energies, 4 runs (8 atoms, 96 k-points): from 10 s (bands at 49 k-points) to 15 s (bands at 137 k-points) on 16 vCPUs (AMD EPYC), summing to 48 s.", "BoltzTraP2, band interpolation and Boltzmann transport (8 atoms, 12 bands, 296 irreducible k-points): 49 s on 4 vCPUs (AMD EPYC).", "BoltzTraP2, band interpolation and search for valleys (8 atoms, 12 bands, 296 irreducible k-points): 41 s on 4 vCPUs (AMD EPYC).", "Together these used 19 vCPU-minutes."]}}